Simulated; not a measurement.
{"formula": "Li2AgPtF8", "space_group": "Cmmm", "property": "effective masses", "method": {"name": "r²SCAN without spin–orbit coupling or phonons, as the bare bands' conductivity masses, averaged over each edge's carriers at 300 K", "program": "The DFT code and BoltzTraP2 26.3.1"}, "notes": ["A carrier's mass is the harmonic mean over directions.", "The distance to the next band is the least at one k-point, among the states within 0.1 eV of the edge.", "The masses are averaged over magnetic domains.", "Spin–orbit coupling on its heavy atoms can change the masses markedly.", "The moments are held in their order, which a real crystal may have lost at 300 K. Another order, even of nearly the same energy, can halve or double a heavy mass.", "Values are capped at 50 mₑ. A heavier mass is only rough, and the interpolation's noise can make it far too light.", "The remaining notes are on the crystal's structure and ground state.", "r²SCAN can choose the wrong magnetic order, or give one to a crystal that really has none."], "caution": "Some of these results are doubtful; see the notes after them.", "structure": {"cell": {"a": 6.508, "b": 6.573, "c": 6.745}, "sites": [["Li", "4k", 0, 0, 0.2376], ["Ag", "2b", 0.5, 0, 0], ["Pt", "2c", 0.5, 0, 0.5], ["F", "4g", 0.1882, 0, 0], ["F", "4h", 0.2018, 0, 0.5], ["F", "8n", 0, 0.3021, 0.2862]], "relaxed_in": "r²SCAN", "starting_structure": "a calculated one from the Alexandria database"}, "values": {"electron_mass_mₑ": 24, "electron_masses_by_direction_mₑ": {"along a": 11, "along b": 50, "along c": "over 50"}, "electron_density_of_states_mass_mₑ": 16, "effective_density_of_conduction_states_at_300_K_per_cm3": 1.5e+21, "distance_to_the_next_conduction_band_of_its_spin_eV": 1.46, "hole_mass_mₑ": 5.0, "hole_masses_by_direction_mₑ": {"along a": 1.9, "along c": 16, "along b": "over 50"}, "hole_density_of_states_mass_mₑ": 14, "effective_density_of_valence_states_at_300_K_per_cm3": 1.3e+21, "distance_to_the_next_valence_band_of_its_spin_eV": 0.22}, "ground_state": {"method": "r²SCAN", "program": "dft", "energy_above_hull_meV_per_atom": 40, "magnetic_order": "antiferromagnetic"}, "notes_on_the_results": {"notes": ["Electrons: 11.3 mₑ along a, 49.5 along b and 63 along c, with a harmonic mean of 24.2. Their density-of-states mass, with all bands and valleys, is 15.5 mₑ. At the edge's own wavevector, the next band of its spin lies 1.56 eV higher. Among the states within 0.1 eV of the edge, that vertical distance falls to about 1.46 eV.", "Holes: 1.88 mₑ along a, 15.7 along c and 120 along b, with a harmonic mean of 4.98. Their density-of-states mass, with all bands and valleys, is 13.9 mₑ. At the edge's own wavevector, the next band of its spin lies 0.48 eV lower. Among the states within 0.1 eV of the edge, that vertical distance falls to about 0.22 eV.", "The gap of these bands, 1.14 eV, is well under HSE06's, 2.85, so their edges may be other states than the real ones, or have other shapes.", "The magnetic cell is twice as large as the crystal's primitive cell. That folds the bands, so the next band can be the same one, brought from another wavevector.", "The remaining notes are on the crystal's structure and ground state.", "Without a U, the gap in r²SCAN of a compound with moments on an open d shell can be several times too narrow."], "on_the_method": {"known_error": "We have no test on magnets or on bands as narrow as its electrons' and holes', whose masses depend strongly on the functional, and whose real carriers often hop as small polarons."}}, "run_times": {"this_property": ["r²SCAN single point with band energies, 6 runs (24 atoms, 128 k-points, spin-polarised): from 19 s (bands at 266 k-points) to 83 s (bands at 290 k-points) on 16 vCPUs, summing to 4.7 min.", "BoltzTraP2, band interpolation and Boltzmann transport (24 atoms, 8 bands, 579 irreducible k-points): 6 s on 4 vCPUs (AMD EPYC).", "Together these used 76 vCPU-minutes."]}}